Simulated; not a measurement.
{"formula": "Cd2SeS", "space_group": "I-42d", "property": "lattice thermal conductivity", "of": {"temperature_K": 300}, "method": {"name": "the phonons' Boltzmann equation with three-phonon, four-phonon and isotope scattering, and wave-like tunnelling between branches, on forces from r²SCAN+rVV10", "program": "The DFT code, phono3py 4.13 and FourPhonon 1.3, with our own scripts for the force constants", "known_error": "In our test of r²SCAN near 300 K on 44 crystals that are bonded in three dimensions, it lay typically 13% above single crystals' measured values and 50% above polycrystals', and one in ten was off by a factor of 2."}, "notes": ["Se and S are ordered here on sites with like surroundings, over which a real sample may mix them at random. The conductivity is the ordered model's. Scattering by disorder is left out, so the disordered alloy's may be several times lower, above all where it mixes unlike masses.", "The conductivity is a mean over directions, for the perfect lattice as it is at 0 K, whether or not that survives to this temperature.", "The force constants were fitted to the forces in 140 randomly displaced supercells, with Born charges found by perturbation theory with r²SCAN.", "The strongest bonds set the cubic forces' share, which says little of a loosely held atom.", "The carriers' medians are weighted by the heat that each mode carries, and that of the free path needn't be the product of the other two. These medians follow whichever modes still carry the heat, so more scattering can raise them.", "Branches are counted from the lowest at each wavevector.", "The phonons' mesh has 1,210 wavevectors, and a listed mode's share of the heat is that of all its equivalent wavevectors together. The modes nearest Γ also stand for the longer waves that the mesh misses, so their shares, and those of the lowest frequencies, depend on the mesh. The four-phonon rates are sampled at random, so the lifetime and share of a mode that is scattered mostly that way can be far off.", "Tunnelling between branches is in the conductivity, and is left out of the shares of the heat and of the medians.", "The grains' walls are taken to scatter every phonon.", "Wavevectors q are in the reciprocal axes of the conventional cell.", "The remaining notes are on the crystal's structure and ground state.", "The gap in r²SCAN+rVV10 is typically 20 to 30% too narrow, by our tests."], "caution": "Some of these results are doubtful; see the notes after them.", "structure": {"cell": {"a": 5.976, "c": 11.94}, "sites": [["Cd", "8d", 0.2646, 0.25, 0.125], ["Se", "4a", 0, 0, 0], ["S", "4b", 0, 0, 0.5]], "relaxed_in": "r²SCAN+rVV10", "starting_structure": "a calculated one from the Alexandria database"}, "values": {"conductivity_W_per_m_K": 6.1, "conductivity_by_axis_W_per_m_K": {"a": 6.1, "b": 6.1, "c": 6.2}, "isotopically_pure_conductivity_W_per_m_K": 6.2, "conductivity_in_100_nm_grains_W_per_m_K": 2.7, "frequency_below_which_heat_is_carried_in_100_nm_grains_cm-1": {"50%": 35, "90%": 92}, "percent_of_heat_by_the_lowest_three_branches_in_100_nm_grains": 65, "lattice_thermal_diffusivity_mm2_per_s": 4.2, "isochoric_heat_capacity_MJ_per_m3_K": 1.47, "heat_carriers": {"median_free_path_nm": 160, "median_speed_km_per_s": 1.9, "median_lifetime_ps": 81, "percent_of_heat_capacity_that_carries_half_the_heat": 0.73}, "frequency_below_which_heat_is_carried_cm-1": {"50%": 28, "90%": 58}, "percent_of_heat_by_frequency_cm-1": {"0 to 10": 4, "10 to 20": 25, "20 to 30": 32, "30 to 40": 20, "40 to 50": 6, "50 to 60": 4, "60 to 70": 2, "70 to 80": 1, "80 to 90": 1, "over 90": 5}, "percent_of_heat_by_branch": {"1": 27, "2": 35, "3": 21, "4": 1, "5": 2, "6": 3, "7 to 24": 11}, "modes_that_carry_the_most_heat": [{"branch": 3, "at": "q = (1/11, 0, 0)", "equivalent_wavevectors": 4, "frequency_cm-1": 18, "speed_km_per_s": 3.6, "lifetime_ps": 210, "percent_of_heat": 5.2}, {"branch": 3, "at": "q = (1/11, 1/11, 0)", "equivalent_wavevectors": 4, "frequency_cm-1": 28, "speed_km_per_s": 3.8, "lifetime_ps": 190, "percent_of_heat": 4.5}, {"branch": 3, "at": "q = (1/11, 0, 1/5)", "equivalent_wavevectors": 8, "frequency_cm-1": 29, "speed_km_per_s": 3.8, "lifetime_ps": 75, "percent_of_heat": 3.7}, {"branch": 3, "at": "q = (0, 0, 1/5)", "equivalent_wavevectors": 2, "frequency_cm-1": 20, "speed_km_per_s": 3.6, "lifetime_ps": 230, "percent_of_heat": 3.2}, {"branch": 1, "at": "q = (1/11, 0, 0)", "equivalent_wavevectors": 4, "frequency_cm-1": 9, "speed_km_per_s": 1.9, "lifetime_ps": 420, "percent_of_heat": 2.9}, {"branch": 2, "at": "q = (1/11, 0, 1/5)", "equivalent_wavevectors": 8, "frequency_cm-1": 18, "speed_km_per_s": 2.2, "lifetime_ps": 170, "percent_of_heat": 2.8}, {"branch": 2, "at": "q = (1/11, 0, 0)", "equivalent_wavevectors": 4, "frequency_cm-1": 10, "speed_km_per_s": 1.9, "lifetime_ps": 400, "percent_of_heat": 2.6}, {"branch": 2, "at": "q = (2/11, 1/11, 2/5)", "equivalent_wavevectors": 16, "frequency_cm-1": 28, "speed_km_per_s": 2.1, "lifetime_ps": 99, "percent_of_heat": 2.1}], "heat_capacity_weighted_anharmonic_linewidth_percent_of_frequency": 2.0, "cubic_forces_at_classical_thermal_displacements_percent_of_harmonic": 24, "four_phonon_percent_of_heat_carrying_phonons_scattering": 39, "tunnelling_percent_of_conductivity": 2}, "ground_state": {"method": "r²SCAN+rVV10", "program": "dft", "energy_above_hull_meV_per_atom": 4, "magnetic_order": "none"}, "notes_on_the_results": {"notes": ["The conductivity would be 103% higher without four-phonon scattering, and unchanged in the relaxation-time approximation. The rise without four-phonon scattering is more than those collisions' share suggests, partly since it rests on modes with little other scattering, which are sampled coarsely.", "Our own correction for the longest sound waves, which phono3py's mesh samples poorly, gives 13% of the conductivity.", "Tunnelling isn't calculated again for the mean values without four-phonon scattering, with one isotope of each element and in grains, but is held at 0.13 W/(m K).", "By the fitted force constants, the lowest optical mode at Γ is 43 cm⁻¹, moving the atoms mostly perpendicular to c, with 77% of its kinetic energy on Cd and 20% on Se; and the lowest mode of the waves that double the cell, at q = (1/2, 1/2, 0), is 34 cm⁻¹, with 70% of its kinetic energy on Cd and 25% on Se. Under 40 cm⁻¹ the fit can be off by tens of cm⁻¹, and can hide a weak instability.", "A separate calculation of its harmonic spectrum, by frozen waves, found no imaginary mode at its own wavevectors."]}, "run_times": {"this_property": ["Drawing of randomly displaced supercells: 1 s on 4 vCPUs (Intel Xeon).", "r²SCAN+rVV10 single point, 116 runs: from 9 s (40 atoms, 6 k-points) to 44 s (40 atoms, 9 k-points) on 16 vCPUs, summing to 36 min.", "r²SCAN+rVV10 single point, 28 runs (24 atoms): from 25 s (9 k-points) to 40 s (12 k-points) on 4 vCPUs (AMD EPYC), summing to 16 min.", "r²SCAN DFPT permittivity and Born charges with their ground state (8 atoms, 147 k-points, 8×8×8 k-mesh for the density and further k-points of its own for the field's response): 1.9 min on 16 vCPUs (AMD EPYC).", "phono3py and FourPhonon, phonon Boltzmann transport with three-phonon scattering and randomly sampled four-phonon processes, after a fit of force constants to given forces (8 atoms, 1,210 three-phonon q-points): 3.0 min on 16 vCPUs (Intel Xeon).", "Together these used 12 vCPU-hours."]}}